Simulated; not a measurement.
{"material": "amorphous Mg₀.₈Ta₀.₂O₁.₃ on 4H-SiC", "family": "amorphous insulators on GaN and silicon carbide", "design": {"channel": "4H-SiC", "host": "Mg", "guest": "Ta", "share": 0.2, "nitrogen": 0}, "what": "one cell of amorphous Mg₀.₈Ta₀.₂O₁.₃", "formula": "Mg40Ta10O65", "method": "Quenched from the melt with the learned potential PET-MAD, which also gave the vibrations, and relaxed with its cell in r²SCAN (our DFT code). The gap with vibrations is from one snapshot, so its difference from the gap at rest is noisy. A gap is at Γ. It passes over one filled level for every 20 anions, and up to as many empty ones that are spread over fewer than ten atoms. The optical permittivity is from r²SCAN in VASP.", "check_against_measurements": {"summary": "Barriers for holes were compared with 18 photoemission values from three groups, mostly of simple oxides on GaN. A change of insulator within one group's values was 0.63 eV off, against 1.03 eV for predicting no change, but among the metal oxides alone it was hardly better than predicting no change. Barriers for electrons failed the same check (1.6 eV off, no better than no change), and oxynitrides, the interface's own dipole and the other properties are unchecked.", "properties": {"barrier for holes": {"bar": "missed, with an error in a change of 0.63 eV, where 0.5 was allowed and predicting no change gives 1.03", "least_change_taken_as_resolved": "0.65 eV"}}, "failed": {"barrier for electrons": "an error in a change of 1.63 eV, against a bar of 0.50 and 1.60 for predicting no change"}}, "known_limit": "Against 12 measured cases on GaN and SiC, ten of this method's conduction edges were within about 0.8 eV, as often high as low. MgO's was about 3 eV too low, and that of an oxide of Al and Ti 1.5 eV too high. So a change in the barrier for electrons between insulators was no better than predicting none.", "caveats": ["By our own rule, a cell is partly crystallised if its cations' strongest Bragg peak is over half a perfect crystal's. Glassy ones have 0.15 to 0.4 of it, and some lie between.", "The hybrid's gaps of these glasses can miss those of real films by about 2 eV either way. Silica's is 9.9 eV against a measured 8.9 (Afanas'ev and Stesmans, 2000), and MgO's barriers on GaN are 2.3 eV for holes and 0.1 for electrons, against a measured 1.2 and 2.8 (Supardan and colleagues, 2019)."], "quench_ps": 13.8, "partly_crystallised": false, "density_g_cm3": 4.523, "optical_permittivity_zz": 3.16, "gap_ev": {"r2scan": 4.032, "hse06": 5.042, "dielectric_dependent_pbe0": 6.408, "dielectric_dependent_pbe0_with_vibrations": 6.109}, "cations": {"Mg": {"anions_around": 4.7, "median_bond_angstrom": 2.032}, "Ta": {"anions_around": 5.3, "median_bond_angstrom": 1.943}}, "largest_force_left_ev_angstrom": 0.037, "structure_from_learned_potential": {"lattice_angstrom": [[11.193, 0.0, 0.0], [0.0, 11.193, 0.0], [0.0, 0.0, 11.193]], "sites_fractional": [["Mg", 0.8637, 0.2407, 0.2735], ["Mg", 0.5026, 0.8884, 0.0887], ["Mg", 0.0473, 0.9937, 0.163], ["Mg", 0.803, 0.3318, 0.5784], ["Mg", 0.2211, 0.8382, 0.9854], ["O", 0.1318, 0.7111, 0.3675], ["O", 0.6406, 0.9931, 0.111], ["O", 0.7062, 0.9892, 0.6863], ["Mg", 0.1626, 0.9916, 0.4285], ["Ta", 0.2554, 0.7439, 0.234], ["O", 0.8298, 0.1239, 0.5432], ["O", 0.0046, 0.1572, 0.3962], ["Mg", 0.9371, 0.4649, 0.3019], ["O", 0.4548, 0.1218, 0.6876], ["O", 0.8316, 0.8348, 0.1841], ["O", 0.1834, 0.3882, 0.7641], ["O", 0.6276, 0.5969, 0.4551], ["O", 0.5973, 0.6176, 0.8106], ["O", 0.7838, 0.8805, 0.4234], ["Mg", 0.9471, 0.7732, 0.9069], ["O", 0.8165, 0.9019, 0.908], ["Mg", 0.6137, 0.1498, 0.1699], ["Mg", 0.1124, 0.9639, 0.7586], ["Mg", 0.2904, 0.1271, 0.6082], ["Ta", 0.8737, 0.0274, 0.4096], ["Ta", 0.8097, 0.0332, 0.8044], ["Mg", 0.129, 0.2436, 0.2943], ["O", 0.3872, 0.6351, 0.295], ["O", 0.7386, 0.4792, 0.6592], ["Mg", 0.0382, 0.5982, 0.0778], ["O", 0.2571, 0.1109, 0.8275], ["Mg", 0.091, 0.3316, 0.0539], ["Mg", 0.403, 0.99, 0.8162], ["O", 0.0863, 0.4558, 0.3982], ["O", 0.1775, 0.1138, 0.1666], ["O", 0.3141, 0.0954, 0.4344], ["O", 0.8096, 0.3741, 0.3935], ["Mg", 0.4146, 0.7403, 0.7746], ["O", 0.2552, 0.271, 0.0056], ["Mg", 0.4821, 0.5016, 0.8804], ["O", 0.6712, 0.4194, 0.9415], ["Mg", 0.9757, 0.773, 0.2734], ["O", 0.5181, 0.8623, 0.2779], ["Mg", 0.9202, 0.6795, 0.6704], ["Mg", 0.4364, 0.6368, 0.4618], ["O", 0.9619, 0.0702, 0.7576], ["O", 0.1153, 0.9833, 0.9721], ["O", 0.7351, 0.7274, 0.6392], ["O", 0.3707, 0.9937, 0.0096], ["Mg", 0.2976, 0.2805, 0.83], ["Mg", 0.6887, 0.9064, 0.2634], ["O", 0.7606, 0.0903, 0.3077], ["O", 0.9609, 0.3197, 0.6651], ["O", 0.924, 0.6116, 0.2083], ["O", 0.659, 0.2528, 0.6921], ["O", 0.012, 0.8074, 0.7485], ["Mg", 0.7654, 0.5358, 0.8522], ["Ta", 0.2377, 0.0936, 0.0061], ["O", 0.4852, 0.4752, 0.6237], ["O", 0.0991, 0.4769, 0.9673], ["O", 0.9287, 0.5411, 0.7868], ["O", 0.9757, 0.2914, 0.9214], ["O", 0.5311, 0.8651, 0.8159], ["O", 0.1107, 0.7072, 0.9535], ["O", 0.122, 0.5981, 0.6537], ["Ta", 0.4921, 0.2926, 0.6436], ["Ta", 0.4386, 0.978, 0.3745], ["O", 0.7482, 0.1499, 0.9067], ["Mg", 0.8029, 0.9659, 0.0721], ["Mg", 0.4971, 0.6381, 0.1519], ["Mg", 0.6132, 0.2606, 0.8748], ["O", 0.2795, 0.5549, 0.4891], ["O", 0.3234, 0.3006, 0.6074], ["O", 0.8138, 0.6694, 0.9532], ["Ta", 0.6182, 0.3976, 0.1053], ["O", 0.4492, 0.4886, 0.0561], ["O", 0.5509, 0.2571, 0.4867], ["Mg", 0.6523, 0.4452, 0.36], ["Mg", 0.7687, 0.6768, 0.1232], ["Mg", 0.596, 0.8609, 0.6443], ["Mg", 0.6424, 0.1085, 0.5724], ["O", 0.1381, 0.0418, 0.5971], ["O", 0.4841, 0.1053, 0.2777], ["O", 0.5329, 0.3554, 0.2562], ["Ta", 0.1025, 0.5951, 0.486], ["O", 0.935, 0.6484, 0.4941], ["O", 0.1242, 0.829, 0.1627], ["O", 0.7451, 0.2877, 0.1437], ["O", 0.4615, 0.3385, 0.8177], ["O", 0.9133, 0.0898, 0.1163], ["O", 0.198, 0.5869, 0.1683], ["O", 0.0119, 0.9369, 0.3453], ["Mg", 0.859, 0.2213, 0.0237], ["Mg", 0.4197, 0.2479, 0.3643], ["Mg", 0.29, 0.4861, 0.6582], ["Mg", 0.6606, 0.7684, 0.9045], ["O", 0.3499, 0.7646, 0.0913], ["O", 0.2866, 0.3265, 0.2738], ["O", 0.5285, 0.253, 0.046], ["O", 0.2924, 0.8771, 0.3513], ["O", 0.6626, 0.5402, 0.192], ["O", 0.0008, 0.3298, 0.2003], ["O", 0.3307, 0.5926, 0.8256], ["Mg", 0.1595, 0.7099, 0.7817], ["Mg", 0.2612, 0.4917, 0.3132], ["O", 0.4844, 0.7209, 0.6093], ["O", 0.541, 0.9704, 0.5059], ["Mg", 0.3799, 0.3281, 0.1222], ["Mg", 0.0032, 0.1593, 0.6036], ["Mg", 0.2484, 0.5715, 0.9853], ["Mg", 0.7723, 0.7124, 0.4663], ["Ta", 0.023, 0.4026, 0.8033], ["Ta", 0.6192, 0.5905, 0.6377], ["O", 0.2711, 0.8514, 0.8029], ["O", 0.6019, 0.744, 0.0653]]}, "structure_after_r2scan": {"lattice_angstrom": [[10.814, 0.105, -0.204], [0.105, 11.359, -0.044], [-0.204, -0.044, 11.428]], "sites_fractional": [["Mg", 0.8735, 0.2348, 0.2712], ["Mg", 0.5007, 0.884, 0.0931], ["Mg", 0.05, 0.9871, 0.182], ["Mg", 0.8235, 0.327, 0.551], ["Mg", 0.2413, 0.8365, 0.9692], ["O", 0.142, 0.7071, 0.3681], ["O", 0.6367, 0.9902, 0.1126], ["O", 0.7105, 0.9894, 0.6813], ["Mg", 0.1523, 0.0011, 0.4312], ["Ta", 0.2474, 0.7441, 0.2287], ["O", 0.8409, 0.1372, 0.5421], ["O", 0.0115, 0.1426, 0.3708], ["Mg", 0.9451, 0.4574, 0.2873], ["O", 0.4535, 0.1199, 0.6896], ["O", 0.8184, 0.829, 0.2032], ["O", 0.183, 0.4049, 0.7815], ["O", 0.6231, 0.6077, 0.4523], ["O", 0.6202, 0.6136, 0.8087], ["O", 0.7702, 0.896, 0.4361], ["Mg", 0.9629, 0.7853, 0.9072], ["O", 0.8101, 0.893, 0.9108], ["Mg", 0.6157, 0.1459, 0.1691], ["Mg", 0.1183, 0.9592, 0.7571], ["Mg", 0.2916, 0.1328, 0.5991], ["Ta", 0.8727, 0.031, 0.4153], ["Ta", 0.803, 0.0262, 0.8127], ["Mg", 0.1462, 0.2272, 0.2839], ["O", 0.3863, 0.6374, 0.2931], ["O", 0.7367, 0.4664, 0.6113], ["Mg", 0.0234, 0.6158, 0.07], ["O", 0.2473, 0.1083, 0.826], ["Mg", 0.0865, 0.3392, 0.0511], ["Mg", 0.4058, 0.9924, 0.8093], ["O", 0.0895, 0.4597, 0.3948], ["O", 0.1869, 0.0983, 0.1613], ["O", 0.3007, 0.1077, 0.4246], ["O", 0.8202, 0.3721, 0.3795], ["Mg", 0.42, 0.7419, 0.7661], ["O", 0.2442, 0.2625, 0.0014], ["Mg", 0.4904, 0.5045, 0.8821], ["O", 0.6698, 0.4237, 0.952], ["Mg", 0.9713, 0.7649, 0.2857], ["O", 0.5127, 0.8693, 0.2777], ["Mg", 0.9263, 0.6775, 0.6656], ["Mg", 0.4357, 0.6479, 0.4575], ["O", 0.9597, 0.0645, 0.7746], ["O", 0.1161, 0.9687, 0.9617], ["O", 0.7412, 0.7246, 0.6364], ["O", 0.3731, 0.9881, 0.9986], ["Mg", 0.2914, 0.2753, 0.8256], ["Mg", 0.684, 0.9189, 0.2716], ["O", 0.7617, 0.0929, 0.3045], ["O", 0.9679, 0.3198, 0.6683], ["O", 0.9255, 0.608, 0.2131], ["O", 0.6521, 0.2486, 0.7102], ["O", 0.0122, 0.8072, 0.7472], ["Mg", 0.7755, 0.5436, 0.887], ["Ta", 0.2313, 0.0852, 0.9994], ["O", 0.4857, 0.4777, 0.6381], ["O", 0.0831, 0.4835, 0.9702], ["O", 0.9123, 0.5397, 0.7801], ["O", 0.9656, 0.2946, 0.9195], ["O", 0.539, 0.8654, 0.8069], ["O", 0.1267, 0.7078, 0.9465], ["O", 0.1187, 0.5994, 0.65], ["Ta", 0.4922, 0.3039, 0.6529], ["Ta", 0.4277, 0.9847, 0.3686], ["O", 0.7389, 0.14, 0.9128], ["Mg", 0.8012, 0.9486, 0.0785], ["Mg", 0.4927, 0.6372, 0.1477], ["Mg", 0.6103, 0.2621, 0.8843], ["O", 0.2867, 0.5549, 0.4926], ["O", 0.313, 0.3024, 0.628], ["O", 0.85, 0.6698, 0.9787], ["Ta", 0.6203, 0.3944, 0.1133], ["O", 0.4388, 0.4893, 0.0541], ["O", 0.539, 0.2536, 0.5], ["Mg", 0.6641, 0.463, 0.359], ["Mg", 0.7682, 0.677, 0.1329], ["Mg", 0.5997, 0.8584, 0.6389], ["Mg", 0.6165, 0.1065, 0.5888], ["O", 0.1354, 0.0432, 0.5993], ["O", 0.4876, 0.1085, 0.2804], ["O", 0.5458, 0.3594, 0.2639], ["Ta", 0.1059, 0.5959, 0.482], ["O", 0.9364, 0.6619, 0.4862], ["O", 0.0997, 0.8177, 0.1633], ["O", 0.7522, 0.2823, 0.1396], ["O", 0.4566, 0.3415, 0.8255], ["O", 0.9157, 0.072, 0.1088], ["O", 0.1948, 0.5908, 0.163], ["O", 0.0051, 0.925, 0.3593], ["Mg", 0.8642, 0.2076, 0.0237], ["Mg", 0.4319, 0.2554, 0.3567], ["Mg", 0.2873, 0.4898, 0.6654], ["Mg", 0.662, 0.7721, 0.9033], ["O", 0.3499, 0.7713, 0.0971], ["O", 0.2912, 0.3307, 0.2651], ["O", 0.5248, 0.2564, 0.0531], ["O", 0.2792, 0.8884, 0.3401], ["O", 0.6619, 0.5419, 0.1912], ["O", 0.0089, 0.3188, 0.1954], ["O", 0.3361, 0.6011, 0.8245], ["Mg", 0.1664, 0.7077, 0.7781], ["Mg", 0.2606, 0.4946, 0.3079], ["O", 0.4872, 0.7177, 0.6089], ["O", 0.5219, 0.9683, 0.5077], ["Mg", 0.3701, 0.3306, 0.1116], ["Mg", 0.001, 0.1545, 0.6363], ["Mg", 0.2451, 0.5688, 0.98], ["Mg", 0.7668, 0.7258, 0.4645], ["Ta", 0.0158, 0.407, 0.8085], ["Ta", 0.6287, 0.588, 0.6345], ["O", 0.2761, 0.852, 0.7927], ["O", 0.5996, 0.7375, 0.0555]]}, "run_times": ["r²SCAN and HSE06 on the channel's crystal in our DFT code (8 atoms): 8 s on 16 vCPUs (Intel Xeon).", "melt, quench and vibrations of the glass with PET-MAD, 6 runs (115 atoms): 1,229 to 3,295 s each on 4 vCPUs (AMD EPYC, Intel Xeon).", "r²SCAN relaxation of the glass in our DFT code, 6 runs (115 atoms): 214 to 335 s each on 16 vCPUs (AMD EPYC, Intel Xeon).", "levels of the glass in our DFT code, once with HSE06 and twice with dielectric-dependent PBE0, 6 runs (115 atoms): 270 to 458 s each on 16 vCPUs (AMD EPYC, Intel Xeon).", "melt and quench of the insulator on the channel with PET-MAD, 10 runs (295 atoms): 1,020 to 1,898 s each on 16 vCPUs (AMD EPYC, Intel Xeon).", "r²SCAN relaxation of the stack in our DFT code, 10 runs (391 atoms): 221 to 541 s each on 16 vCPUs (Intel Xeon)."]}